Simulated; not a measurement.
{"series": "On surfaces of ZrF₄, a metal atom takes 2 acac in exchange for the surface's halide", "what_changes": "the face or the site", "about": "These values are gathered from the members' own records, and the series may have further members that aren't given here. A pair of members is compared in the methods that have both. The methods disagree on it if two put it in opposite orders, each by more than any stated margin, and it's otherwise too close to tell if one is within that margin. Signs are counted likewise. A percentage is null where the mean size is within the margin. Agreement between methods doesn't show that they're right.", "quantities": [{"quantity": "the energy to take up the last ligand from its acid, in eV", "methods_and_checks": ["A model of a step in thermal atomic layer etching. Materials and reagents are varied systematically, so this pair needn't be a known or workable etch. Each value is the energy of its equation's right side less the left, so a large positive one is a very unfavourable step. What isn't in square brackets is a gas. Each gas is the one written molecule, though some would condense or form dimers, as those of Al and Ga do strongly. Plane-wave PAW DFT, with no zero-point terms. Learned potentials proposed the structures, r²SCAN+rVV10 converged them, and any other method is a single point on those. RPBE has no dispersion term, so can put a state that dispersion binds, as it does a large adsorbed molecule, far too high. This sort missed our check against the temperatures at which chlorosilanes and TiCl₄ begin to etch fluoride powders, which tests only an order. Over 17 cases, the energy of an atom's whole removal from one flat face in r²SCAN+rVV10 put 28 of 38 like pairs (74%) in the measured order, where the mark was 75% and chance gives 50%. Those cases rest on seven slabs, and no other ligand or sort of surface was tested. With two or more ligands on the atom, one search alone can miss a far lower form. "], "members": [{"member": "amorphous ZrF₄", "note": "[Zr with 1 acac] + Hacac → [Zr with 2 acac] + HF. acac is acetylacetonate. Its own record lists a doubt.", "r²SCAN+rVV10": -0.54, "HSE06-D3(BJ)": -0.5, "rev-vdW-DF2": -0.3, "RPBE": 1.06, "ωB97M-V": -0.63}, {"member": "β-ZrF₄(-111)", "note": "[Zr with 1 acac] + Hacac → [Zr with 2 acac] + HF. With 2 acac, the Zr atom has moved 3.2 Å from its site, and is already partly removed. acac is acetylacetonate.", "r²SCAN+rVV10": 0.01, "HSE06-D3(BJ)": -0.04, "rev-vdW-DF2": 0.01, "RPBE": 0.8, "ωB97M-V": -0.02}, {"member": "β-ZrF₄(100)", "note": "[Zr with 1 acac] + Hacac → [Zr with 2 acac] + HF. acac is acetylacetonate. Its own record lists a doubt.", "r²SCAN+rVV10": -0.4, "HSE06-D3(BJ)": -0.37, "rev-vdW-DF2": -0.13, "RPBE": 1.22}, {"member": "β-ZrF₄(100) with one added ZrF₄ unit", "note": "[Zr with 1 acac] + Hacac → [Zr with 2 acac] + HF. It starts from a rebuilt surface, 0.06 eV below the prepared one in r²SCAN+rVV10, in which the Zr atom has 6 F as neighbours. HSE06-D3(BJ), rev-vdW-DF2 and above all RPBE put the prepared surface below the rebuilt one, which shifts their values wherever only one side is rebuilt. With 2 acac, 1 of the surface's own F has gone to a new site, and that state's energy includes this, on which the methods can differ much. acac is acetylacetonate.", "r²SCAN+rVV10": -0.47, "HSE06-D3(BJ)": -0.43, "rev-vdW-DF2": -0.26, "RPBE": 0.65, "ωB97M-V": -0.59}]}, {"quantity": "the energy for the atom to leave with its ligands, in eV", "methods_and_checks": ["A model of a step in thermal atomic layer etching. Materials and reagents are varied systematically, so this pair needn't be a known or workable etch. Each value is the energy of its equation's right side less the left, so a large positive one is a very unfavourable step. What isn't in square brackets is a gas. Each gas is the one written molecule, though some would condense or form dimers, as those of Al and Ga do strongly. Plane-wave PAW DFT, with no zero-point terms. Learned potentials proposed the structures, r²SCAN+rVV10 converged them, and any other method is a single point on those. RPBE has no dispersion term, so can put a state that dispersion binds, as it does a large adsorbed molecule, far too high. This sort missed our check against the temperatures at which chlorosilanes and TiCl₄ begin to etch fluoride powders, which tests only an order. Over 17 cases, the energy of an atom's whole removal from one flat face in r²SCAN+rVV10 put 28 of 38 like pairs (74%) in the measured order, where the mark was 75% and chance gives 50%. Those cases rest on seven slabs, and no other ligand or sort of surface was tested. With two or more ligands on the atom, one search alone can miss a far lower form. "], "members": [{"member": "amorphous ZrF₄", "note": "[Zr with 2 acac] → [vacancy] + ZrF₂(acac)₂. Its own record lists a doubt.", "r²SCAN+rVV10": 3.8, "HSE06-D3(BJ)": 3.52, "rev-vdW-DF2": 2.96, "ωB97M-V": 3.81}, {"member": "β-ZrF₄(-111)", "note": "[Zr with 2 acac] → [vacancy] + ZrF₂(acac)₂. With 2 acac, the Zr atom has moved 3.2 Å from its site, and is already partly removed.", "r²SCAN+rVV10": 2.71, "HSE06-D3(BJ)": 2.46, "rev-vdW-DF2": 2.03, "RPBE": -0.24, "ωB97M-V": 2.64}, {"member": "β-ZrF₄(100)", "note": "[Zr with 2 acac] → [vacancy] + ZrF₂(acac)₂. Its own record lists a doubt.", "r²SCAN+rVV10": 4.51, "HSE06-D3(BJ)": 4.14, "rev-vdW-DF2": 3.33, "RPBE": -0.3, "ωB97M-V": 4.59}, {"member": "β-ZrF₄(100) with one added ZrF₄ unit", "note": "[Zr with 2 acac] → [vacancy] + ZrF₂(acac)₂. It starts from a rebuilt surface, 0.06 eV below the prepared one in r²SCAN+rVV10, in which the Zr atom has 6 F as neighbours. HSE06-D3(BJ), rev-vdW-DF2 and above all RPBE put the prepared surface below the rebuilt one, which shifts their values wherever only one side is rebuilt. With 2 acac, 1 of the surface's own F has gone to a new site, and that state's energy includes this, on which the methods can differ much.", "r²SCAN+rVV10": 2.97, "HSE06-D3(BJ)": 2.72, "rev-vdW-DF2": 2.27, "RPBE": 0.11, "ωB97M-V": 3.0}]}, {"quantity": "the energy of the whole removal from this site, in eV", "methods_and_checks": ["A model of a step in thermal atomic layer etching. Materials and reagents are varied systematically, so this pair needn't be a known or workable etch. Each value is the energy of its equation's right side less the left, so a large positive one is a very unfavourable step. What isn't in square brackets is a gas. Each gas is the one written molecule, though some would condense or form dimers, as those of Al and Ga do strongly. Plane-wave PAW DFT, with no zero-point terms. Learned potentials proposed the structures, r²SCAN+rVV10 converged them, and any other method is a single point on those. RPBE has no dispersion term, so can put a state that dispersion binds, as it does a large adsorbed molecule, far too high. This sort missed our check against the temperatures at which chlorosilanes and TiCl₄ begin to etch fluoride powders, which tests only an order. Over 17 cases, the energy of an atom's whole removal from one flat face in r²SCAN+rVV10 put 28 of 38 like pairs (74%) in the measured order, where the mark was 75% and chance gives 50%. Those cases rest on seven slabs, and no other ligand or sort of surface was tested. With two or more ligands on the atom, one search alone can miss a far lower form. "], "members": [{"member": "amorphous ZrF₄", "note": "[surface] + 2 Hacac → [vacancy] + ZrF₂(acac)₂ + 2 HF. Its own record lists a doubt.", "r²SCAN+rVV10": 2.54, "HSE06-D3(BJ)": 2.31, "rev-vdW-DF2": 2.15, "ωB97M-V": 2.37}, {"member": "β-ZrF₄(-111)", "note": "[surface] + 2 Hacac → [vacancy] + ZrF₂(acac)₂ + 2 HF.", "r²SCAN+rVV10": 2.31, "HSE06-D3(BJ)": 1.99, "rev-vdW-DF2": 1.79, "RPBE": 0.83, "ωB97M-V": 2.14}, {"member": "β-ZrF₄(100)", "note": "[surface] + 2 Hacac → [vacancy] + ZrF₂(acac)₂ + 2 HF. Its own record lists a doubt.", "r²SCAN+rVV10": 3.02, "HSE06-D3(BJ)": 2.67, "rev-vdW-DF2": 2.33, "RPBE": 0.96, "ωB97M-V": 2.89}, {"member": "β-ZrF₄(100) with one added ZrF₄ unit", "note": "[surface] + 2 Hacac → [vacancy] + ZrF₂(acac)₂ + 2 HF. It starts from a rebuilt surface, 0.06 eV below the prepared one in r²SCAN+rVV10, in which the Zr atom has 6 F as neighbours. HSE06-D3(BJ), rev-vdW-DF2 and above all RPBE put the prepared surface below the rebuilt one, which shifts their values wherever only one side is rebuilt.", "r²SCAN+rVV10": 1.67, "HSE06-D3(BJ)": 1.11, "ωB97M-V": 1.52}]}, {"quantity": "the energy to take up the last ligand from another reagent, in eV", "methods_and_checks": ["A model of a step in thermal atomic layer etching. Materials and reagents are varied systematically, so this pair needn't be a known or workable etch. Each value is the energy of its equation's right side less the left, so a large positive one is a very unfavourable step. What isn't in square brackets is a gas. Each gas is the one written molecule, though some would condense or form dimers, as those of Al and Ga do strongly. Plane-wave PAW DFT, with no zero-point terms. Learned potentials proposed the structures, r²SCAN+rVV10 converged them, and any other method is a single point on those. RPBE has no dispersion term, so can put a state that dispersion binds, as it does a large adsorbed molecule, far too high. This sort missed our check against the temperatures at which chlorosilanes and TiCl₄ begin to etch fluoride powders, which tests only an order. Over 17 cases, the energy of an atom's whole removal from one flat face in r²SCAN+rVV10 put 28 of 38 like pairs (74%) in the measured order, where the mark was 75% and chance gives 50%. Those cases rest on seven slabs, and no other ligand or sort of surface was tested. With two or more ligands on the atom, one search alone can miss a far lower form. "], "members": [{"member": "amorphous ZrF₄", "note": "[Zr with 1 acac] + Sn(acac)₂ → [Zr with 2 acac] + SnF(acac). Its own record lists a doubt.", "r²SCAN+rVV10": -0.76, "HSE06-D3(BJ)": -0.73, "rev-vdW-DF2": -0.57, "RPBE": 0.49, "ωB97M-V": -0.78}, {"member": "β-ZrF₄(-111)", "note": "[Zr with 1 acac] + Sn(acac)₂ → [Zr with 2 acac] + SnF(acac). With 2 acac, the Zr atom has moved 3.2 Å from its site, and is already partly removed.", "r²SCAN+rVV10": -0.22, "HSE06-D3(BJ)": -0.27, "rev-vdW-DF2": -0.26, "RPBE": 0.23, "ωB97M-V": -0.16}, {"member": "β-ZrF₄(100)", "note": "[Zr with 1 acac] + Sn(acac)₂ → [Zr with 2 acac] + SnF(acac). Its own record lists a doubt.", "r²SCAN+rVV10": -0.63, "HSE06-D3(BJ)": -0.6, "rev-vdW-DF2": -0.4}, {"member": "β-ZrF₄(100) with one added ZrF₄ unit", "note": "[Zr with 1 acac] + Sn(acac)₂ → [Zr with 2 acac] + SnF(acac). It starts from a rebuilt surface, 0.06 eV below the prepared one in r²SCAN+rVV10, in which the Zr atom has 6 F as neighbours. HSE06-D3(BJ), rev-vdW-DF2 and above all RPBE put the prepared surface below the rebuilt one, which shifts their values wherever only one side is rebuilt. With 2 acac, 1 of the surface's own F has gone to a new site, and that state's energy includes this, on which the methods can differ much.", "r²SCAN+rVV10": -0.7, "rev-vdW-DF2": -0.52, "RPBE": 0.08, "ωB97M-V": -0.74}]}, {"quantity": "the energy of the whole removal from this site by that reagent, in eV", "methods_and_checks": ["A model of a step in thermal atomic layer etching. Materials and reagents are varied systematically, so this pair needn't be a known or workable etch. Each value is the energy of its equation's right side less the left, so a large positive one is a very unfavourable step. What isn't in square brackets is a gas. Each gas is the one written molecule, though some would condense or form dimers, as those of Al and Ga do strongly. Plane-wave PAW DFT, with no zero-point terms. Learned potentials proposed the structures, r²SCAN+rVV10 converged them, and any other method is a single point on those. RPBE has no dispersion term, so can put a state that dispersion binds, as it does a large adsorbed molecule, far too high. This sort missed our check against the temperatures at which chlorosilanes and TiCl₄ begin to etch fluoride powders, which tests only an order. Over 17 cases, the energy of an atom's whole removal from one flat face in r²SCAN+rVV10 put 28 of 38 like pairs (74%) in the measured order, where the mark was 75% and chance gives 50%. Those cases rest on seven slabs, and no other ligand or sort of surface was tested. With two or more ligands on the atom, one search alone can miss a far lower form. "], "members": [{"member": "amorphous ZrF₄", "note": "[surface] + 2 Sn(acac)₂ → [vacancy] + ZrF₂(acac)₂ + 2 SnF(acac). Its own record lists a doubt.", "r²SCAN+rVV10": 2.08, "HSE06-D3(BJ)": 1.85, "rev-vdW-DF2": 1.63, "ωB97M-V": 2.08}, {"member": "β-ZrF₄(-111)", "note": "[surface] + 2 Sn(acac)₂ → [vacancy] + ZrF₂(acac)₂ + 2 SnF(acac).", "r²SCAN+rVV10": 1.86, "HSE06-D3(BJ)": 1.54, "rev-vdW-DF2": 1.26, "RPBE": -0.3, "ωB97M-V": 1.85}, {"member": "β-ZrF₄(100)", "note": "[surface] + 2 Sn(acac)₂ → [vacancy] + ZrF₂(acac)₂ + 2 SnF(acac). Its own record lists a doubt.", "r²SCAN+rVV10": 2.56, "HSE06-D3(BJ)": 2.22, "rev-vdW-DF2": 1.8, "RPBE": -0.18, "ωB97M-V": 2.59}, {"member": "β-ZrF₄(100) with one added ZrF₄ unit", "note": "[surface] + 2 Sn(acac)₂ → [vacancy] + ZrF₂(acac)₂ + 2 SnF(acac). It starts from a rebuilt surface, 0.06 eV below the prepared one in r²SCAN+rVV10, in which the Zr atom has 6 F as neighbours. HSE06-D3(BJ), rev-vdW-DF2 and above all RPBE put the prepared surface below the rebuilt one, which shifts their values wherever only one side is rebuilt.", "r²SCAN+rVV10": 1.21, "ωB97M-V": 1.22}]}]}